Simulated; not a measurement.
{"material": "amorphous Ta₅₇Bi₂₂Hf₂₁ oxide", "family": "optical oxide films and glasses", "design": {"base": "Ta", "second": "Bi", "second_percent": 22, "third": "Hf", "third_percent": 21, "fourth": null, "fourth_percent": 0}, "nominal_atomic_percent": {"Bi": 6.93, "Hf": 6.61, "O": 68.5, "Ta": 17.95}, "method": "One cell of this glass, which learned potentials quenched from the melt and DFT then relaxed. One cell's values scatter about the glass's. Springs kept the hot anions from pairing. So fast a quench leaves more disorder than a real glass has, and the composition may really crystallise or unmix. VASP then calculated the cells in r²SCAN+rVV10 at one k-point, without spin. A cell counts as relaxed if no force is over 0.15 eV/Å. A learned potential proposes how the ions follow a strain or a field, and directions in which it slides are pinned. That can leave one cell's modulus a fifth too high. The moduli are Voigt's averages, an upper bound. Neighbours are counted within 1.32 times the cation's usual distance to its three nearest anions, and their means are over the cations. The mean bond length averages each kind of bond's median. The formation energy is from the elements' crystals and molecules, whose runs had their own cutoff and k-meshes, with no correction. The electrons' responses are plain r²SCAN's. ε∞ and the Born charges are from our DFT code, by perturbation theory on a 3×3×3 mesh, and the ions' part of κ from its r²SCAN+rVV10 forces at one k-point. For the charges and the ions' part, our DFT code first relaxed each cell's atoms and volume again, in r²SCAN+rVV10. ε∞, the other values and any relaxed structure shown are of the cells as VASP had relaxed them. The spectrum is VASP's, of independent electrons on a 2×2×2 mesh, with the empty bands raised by HSE06's shift. Tauc's line is fitted where α is 30,000 to 200,000 per cm, and no gap is given where it ends well below the cells' lowest transitions. The index is at 633 nm, from our DFT code's ε∞, with that spectrum's dispersion.", "check_against_measurements": {"summary": "Against measurements on dense films and bulk glasses of oxides and oxynitrides, this method's mean error, and its root-mean-square error in a change, were: density 1% low and 5% (45 cases); Young's modulus 18% low and 21% (29 cases); index 1% high and 3% (34 cases); dielectric constant κ 3% low and 37% (76 cases); Tauc gap 13% low and 23% (31 cases, and 1 with no value). Over amorphous materials of all sorts, they were 1% high and 2% for 50 bond lengths, and 1% high and 13% for 53 coordination numbers. No formation energy or thermal conductivity was compared. Those cases had ε∞, the Born charges and the forces from VASP, so the index and κ with our DFT code's haven't been compared with measurements.", "properties": {"density": {"bar": "met", "least_change_taken_as_resolved": "12%"}, "Young's modulus": {"bar": "missed, with an error in a change of 21% (23% among films), against a bar of 11% and 64% for predicting no change", "least_change_taken_as_resolved": "26%"}, "refractive index": {"bar": "missed, with an error in a change of 4.1% among films, against a bar of 3.5% and 19% for predicting no change", "least_change_taken_as_resolved": "7%"}, "dielectric constant κ": {"bar": "missed, with an error in a change of 37% (45% among films), against a bar of 15% and 90% for predicting no change", "least_change_taken_as_resolved": "57%"}, "Tauc gap": {"bar": "missed, with an error in a change of 23%, against a bar of 9% and 39% for predicting no change", "least_change_taken_as_resolved": "26%"}, "mean bond length": {"bar": "missed, with an error in a change of 2.7% among films, against a bar of 2% and 22% for predicting no change", "least_change_taken_as_resolved": "4%"}, "mean coordination number": {"bar": "missed, with an error in a change of 13% (15% among films), against a bar of 10% and 69% for predicting no change", "least_change_taken_as_resolved": "17%"}}}, "atoms_in_the_cell": {"Bi": 7, "Hf": 7, "O": 67, "Ta": 17}, "density_g_per_cm3": 8.357, "youngs_modulus_gpa": 100.826, "mean_coordination": 5.677, "mean_bond_length_angstrom": 2.057, "formation_energy_ev_per_atom": -2.892, "static_dielectric_constant": 22.748, "refractive_index": 2.198, "tauc_gap_ev": 4.223, "bulk_modulus_gpa": 83.677, "shear_modulus_gpa": 38.804, "electronic_dielectric_constant": 4.618, "hse06_gap_between_levels_at_gamma_ev": 3.903, "failures": [], "structure_from_the_learned_potential": {"cubic_cell_side_angstrom": 11.156, "positions_angstrom": {"Bi": [[1.955, 2.154, 10.445], [3.741, 9.139, 0.57], [7.44, 11.115, 3.887], [9.529, 2.208, 2.536], [10.639, 5.439, 4.462], [9.224, 0.489, 6.998], [5.621, 2.904, 9.801]], "Hf": [[3.643, 5.741, 0.345], [1.823, 3.308, 2.794], [4.77, 9.088, 6.063], [10.607, 8.871, 4.854], [5.705, 0.986, 6.682], [7.678, 3.622, 6.355], [11.124, 4.049, 7.847]], "O": [[4.334, 4.337, 6.954], [6.079, 0.637, 2.247], [3.87, 1.998, 5.869], [9.794, 4.795, 9.603], [2.34, 7.465, 0.147], [11.007, 8.731, 6.818], [0.781, 10.783, 8.929], [2.919, 6.432, 6.929], [1.232, 5.68, 8.54], [7.175, 11.013, 7.623], [4.148, 1.898, 0.345], [8.353, 10.775, 0.195], [1.521, 1.781, 1.451], [8.458, 5.475, 0.87], [10.492, 8.461, 2.526], [1.441, 1.46, 4.054], [9.829, 2.487, 0.537], [0.066, 2.728, 9.439], [9.123, 3.362, 7.74], [5.735, 10.749, 5.143], [6.838, 5.902, 3.265], [4.392, 5.884, 9.34], [7.544, 3.165, 2.328], [8.773, 4.536, 4.873], [6.076, 3.431, 4.959], [9.191, 9.974, 8.738], [1.466, 8.388, 8.701], [6.41, 8.046, 5.214], [3.345, 10.05, 9.797], [3.789, 8.569, 4.371], [2.5, 4.624, 1.55], [3.875, 6.994, 2.137], [9.242, 10.268, 5.234], [2.755, 8.922, 6.731], [4.373, 10.766, 7.378], [1.898, 0.517, 6.913], [1.364, 6.762, 2.701], [0.02, 2.706, 6.233], [8.706, 1.255, 9.263], [10.549, 11.121, 2.085], [3.998, 2.875, 3.192], [10.831, 6.485, 0.38], [5.38, 4.76, 0.79], [1.68, 9.54, 1.577], [6.291, 2.651, 7.698], [2.866, 4.131, 10.111], [4.988, 7.484, 11.043], [3.273, 0.047, 2.558], [9.229, 7.258, 4.8], [10.115, 7.407, 9.069], [7.054, 5.602, 6.485], [5.3, 7.958, 7.65], [6.08, 0.831, 9.948], [0.908, 10.072, 4.195], [8.592, 8.03, 0.305], [7.73, 1.59, 5.774], [6.522, 9.151, 9.748], [7.416, 6.422, 9.482], [11.002, 3.678, 2.932], [2.008, 3.381, 7.586], [2.197, 3.803, 4.8], [4.053, 5.627, 4.482], [7.935, 9.405, 2.684], [11.004, 5.72, 6.587], [1.226, 7.358, 5.086], [7.494, 3.445, 10.543], [10.877, 9.192, 11.086]], "Ta": [[4.439, 1.395, 2.093], [2.49, 10.172, 8.126], [7.44, 6.568, 4.956], [1.183, 7.211, 7.08], [1.774, 2.067, 5.91], [9.176, 9.465, 1.32], [9.236, 2.884, 9.982], [4.3, 3.816, 5.131], [10.846, 9.22, 9.204], [7.012, 4.801, 1.73], [7.453, 10.795, 9.635], [3.017, 7.022, 3.778], [5.838, 7.396, 9.33], [0.702, 7.733, 1.251], [3.051, 4.993, 8.217], [9.196, 6.427, 10.388], [1.222, 11.067, 2.682]]}}, "structure_relaxed_by_dft": {"cubic_cell_side_angstrom": 11.088, "positions_angstrom": {"Bi": [[1.939, 2.065, 10.34], [3.81, 9.087, 0.605], [7.448, 11.071, 3.846], [9.518, 2.226, 2.667], [10.602, 5.424, 4.475], [9.216, 0.496, 6.979], [5.554, 2.913, 9.772]], "Hf": [[3.633, 5.709, 0.291], [1.812, 3.307, 2.736], [4.763, 9.072, 5.988], [10.539, 8.808, 4.823], [5.671, 1.11, 6.529], [7.642, 3.603, 6.32], [11.012, 4.062, 7.847]], "O": [[4.311, 4.269, 6.905], [6.044, 0.56, 2.171], [3.717, 1.974, 5.851], [9.757, 4.756, 9.58], [2.364, 7.44, 0.142], [10.939, 8.744, 6.821], [0.843, 10.761, 8.979], [2.838, 6.341, 6.801], [1.227, 5.669, 8.54], [7.114, 10.994, 7.554], [4.089, 1.878, 0.326], [8.281, 10.702, 0.202], [1.5, 1.759, 1.412], [8.511, 5.415, 0.888], [10.456, 8.399, 2.54], [1.325, 1.495, 4.006], [9.752, 2.427, 0.62], [0.036, 2.68, 9.407], [9.032, 3.388, 7.736], [5.73, 10.718, 5.069], [6.775, 5.774, 3.117], [4.377, 5.849, 9.237], [7.492, 3.066, 2.382], [8.682, 4.505, 4.799], [5.953, 2.993, 5.081], [9.138, 9.944, 8.714], [1.497, 8.369, 8.681], [6.338, 7.987, 5.072], [3.4, 10.0, 9.746], [3.72, 8.546, 4.332], [2.514, 4.605, 1.505], [3.899, 6.979, 2.125], [9.172, 10.21, 5.202], [2.771, 8.861, 6.703], [4.335, 10.778, 7.28], [1.758, 0.488, 6.842], [1.391, 6.676, 2.711], [11.03, 2.809, 6.147], [8.609, 1.296, 9.234], [10.441, 11.046, 2.099], [3.992, 2.863, 3.165], [10.822, 6.436, 0.369], [5.32, 4.674, 0.734], [1.708, 9.493, 1.57], [6.292, 2.645, 7.703], [2.864, 4.072, 10.021], [5.006, 7.409, 10.963], [3.24, 0.07, 2.609], [9.148, 7.202, 4.733], [10.111, 7.376, 9.017], [6.837, 5.51, 6.293], [5.294, 7.923, 7.55], [6.002, 0.837, 9.933], [0.916, 10.024, 4.207], [8.529, 7.963, 0.317], [7.809, 1.597, 5.739], [6.486, 9.086, 9.663], [7.406, 6.344, 9.388], [10.958, 3.775, 2.83], [1.945, 3.35, 7.54], [2.188, 3.819, 4.752], [4.156, 5.577, 4.429], [7.884, 9.316, 2.697], [10.843, 5.747, 6.63], [1.13, 7.332, 5.079], [7.418, 3.452, 10.662], [10.819, 9.133, 11.053]], "Ta": [[4.431, 1.369, 2.067], [2.536, 10.14, 8.074], [7.347, 6.488, 4.796], [1.134, 7.185, 7.088], [1.687, 2.063, 5.874], [9.123, 9.424, 1.322], [9.18, 2.878, 10.014], [4.251, 3.767, 5.077], [10.808, 9.207, 9.159], [7.015, 4.645, 1.586], [7.375, 10.754, 9.549], [3.04, 6.952, 3.756], [5.832, 7.334, 9.229], [0.739, 7.686, 1.257], [3.024, 4.946, 8.139], [9.165, 6.419, 10.346], [1.203, 11.001, 2.679]]}}, "run_times": ["r²SCAN response to a field in our DFT code, 8 runs (98 to 102 atoms): 40 to 61 s each on one H100.", "r²SCAN+rVV10 relaxation in our DFT code, 4 runs (98 to 102 atoms): 85 to 117 s each on 8 vCPUs (AMD EPYC, Intel Xeon).", "r²SCAN+rVV10 force constants in our DFT code, along moves proposed by the learned potential PET-MAD-S 1.6, 4 runs (98 to 102 atoms): 173 to 251 s each on 8 vCPUs (AMD EPYC)."]}